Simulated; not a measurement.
{"formula": "Nb2MnSi2", "space_group": "P4/mbm", "property": "orbital make-up of the electronic states", "method": {"name": "r²SCAN, with Löwdin's projections of the states", "program": "our DFT code", "known_error": "In our tests on 61 crystals, our DFT code and VASP agreed within 0.05 eV on a centre and 1 point on a share nine times in ten, but another choice of orbitals often changes a share by 10 to 60% of itself, and typically moves a centre by 0.1 eV, or by 0.3 for an early metal's d and 0.7 for a metal's p."}, "notes": ["Our DFT code projects the states on free atoms' orbitals, made orthogonal by Löwdin's method, and our own script averages over energy, so counts and shares are approximate.", "A shell's centre is the mean energy of the middle 80% of its filled states, over all its element's atoms, and its marks are the means around their 10% and 90% points. Its count includes its share of the bonds, so a formally empty shell has one too.", "Energies are from the Fermi level, and states are counted down to −12 eV, or −17 for Nb 4d and Si 3p. A shell may have gaps between its marks, so its centre is a mean and needn't be a level. Weight in a distant band can pull a mark far out, and the centre too.", "Densities of states are of both spins, and are converged to about 5%, except beside narrow peaks and in dips. Those at the Fermi level are averaged over about 0.1 eV, so beside a steep edge they take in its tail.", "The rest of the states lies in shells that aren't named, such as most elements' outer s, or in no orbital, as between the atoms. Most metals' empty p shells aren't projected on, so their neighbours' counts and shares take in part of that weight.", "The remaining notes are on the crystal's structure and ground state.", "r²SCAN can give a metal moments that are too large, or that the real one lacks, and can choose the wrong order."], "caution": "The crystal's structure or ground state is in some doubt; see the notes after the results.", "structure": {"cell": {"a": 6.49, "c": 3.558}, "sites": [["Nb", "4g", 0.1722, 0.6722, 0], ["Mn", "2b", 0, 0, 0.5], ["Si", "4h", 0.3707, 0.8707, 0.5]], "relaxed_in": "r²SCAN", "starting_structure": "a calculated one from the Alexandria database"}, "values": {"filled_shells": {"Nb 4d": {"electrons_per_atom": 4.6, "centre_eV": -2.69, "lower_mark_eV": -6.5, "upper_mark_eV": -0.7}, "Mn 3d": {"electrons_per_atom": 5.6, "centre_eV": -2.68, "lower_mark_eV": -4.3, "upper_mark_eV": -0.9}, "Si 3p": {"electrons_per_atom": 2.8, "centre_eV": -4.12, "lower_mark_eV": -7.1, "upper_mark_eV": -1.9}}, "states_at_the_fermi_level_per_eV_per_atom": 0.38, "mean_states_per_eV_per_atom_in_ranges_from_the_fermi_level": {"−1.5 to 0 eV": 0.64, "−0.3 to 0 eV": 0.34, "0 to 0.3 eV": 0.37, "0 to 1.5 eV": 0.53}, "shares_at_the_fermi_level_percent": {"Nb 4d": 64, "Mn 3d": 22, "Si 3p": 9, "the rest": 6}, "states_at_the_fermi_level_per_eV_per_atom_of_its_element": {"Nb 4d": 0.61, "Mn 3d": 0.41, "Si 3p": 0.083}}, "ground_state": {"method": "r²SCAN", "program": "our DFT code", "energy_above_hull_meV_per_atom": 12, "magnetic_order": "antiferromagnetic"}, "notes_on_the_results": {"notes": ["Within 1.5 eV of the Fermi level the density of states, per eV and atom and averaged over about 0.1 eV, is highest (1.03) at −0.95 eV. It stays above half of that from −1.88 to −0.58 eV, which reaches beyond those 1.5 eV. Within 1.5 eV of the Fermi level it is lowest (0.28) at −0.25 eV.", "The remaining notes are on the crystal's structure and ground state.", "In its magnetic order, a distortion shifts atoms by up to 0.02 Å, which is averaged out in the structure that is given."]}, "run_times": {"this_property": ["Our DFT code, r²SCAN single point with density of states (40 atoms, 108 k-points, 500-point k-mesh for the density of states, spin-polarised): 3.6 min on 16 vCPUs (Intel Xeon)."]}}